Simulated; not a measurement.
{"formula": "Cu2V2O7", "space_group": "C2/c", "property": "a calculation that gave no result", "of": {"calculation": "magnetocrystalline anisotropy", "settings": {"functional": "r2SCAN", "self-consistent": false}}, "method": {"name": "magnetocrystalline anisotropy, for the crystal as relaxed in r²SCAN+U (U = 3 eV on Cu and 1 eV on V)", "program": "dft"}, "notes": ["The remaining notes are on the crystal's structure and ground state.", "In our tests on ten oxides and oxychlorides of divalent Cu, the gap in r²SCAN with a U missed measured ones by 0.4 eV on average, and was from 1.0 too narrow to 0.4 too wide.", "r²SCAN+U can choose the wrong magnetic order, or give one to a crystal that really has none."], "caution": "The crystal's structure or ground state is in some doubt; see the notes after the results.", "structure": {"cell": {"a": 7.72, "b": 8.008, "c": 10.109, "beta": 109.93}, "sites": [["Cu", "8f", 0.1874, 0.0727, 0.485], ["V", "8f", 0.2238, 0.2785, 0.7869], ["O", "4e", 0, 0.636, 0.25], ["O", "8f", 0.123, 0.089, 0.1031], ["O", "8f", 0.2674, 0.4038, 0.1346], ["O", "8f", 0.2358, 0.2514, 0.3712]], "relaxed_in": "r²SCAN+U (U = 3 eV on Cu and 1 eV on V)", "starting_structure": "a calculated one from the Materials Project"}, "ground_state": {"method": "r²SCAN+U", "program": "dft", "energy_above_hull_meV_per_atom": 0, "magnetic_order": "antiferromagnetic"}, "notes_on_the_results": {"notes": ["The anisotropy is not settled, since second variation couldn't be solved, and self-consistent runs alone aren't made for an order of so low a symmetry. The finest k-mesh has 30 points, with a smearing of 0.05 eV.", "The remaining notes are on the crystal's structure and ground state.", "The crystal's relaxation moved far from the starting structure."]}, "run_times": {"this_calculation": ["r²SCAN single point with force-theorem magnetic anisotropy, stopped by an error (22 atoms, 30 k-points, spin-polarised): 66 s on 16 vCPUs (AMD EPYC).", "r²SCAN single point (22 atoms, 30 k-points, spin-polarised): 68 s on 4 vCPUs (AMD EPYC).", "pymatgen, Ewald sums of magnetic dipoles: 2 s on 4 vCPUs (Intel Xeon).", "Together these used 22 vCPU-minutes."]}}